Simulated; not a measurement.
{"formula": "Ca3Ni2V3O12", "space_group": "I-42d", "property": "orbital make-up of the electronic states", "method": {"name": "r²SCAN+U (U = 2.4 eV on Ni and 1 eV on V), with Löwdin's projections of the states", "program": "our DFT code", "known_error": "In our tests on eleven compounds of Cr to Ni, VASP's U, which acts on other orbitals than our DFT code's, gave the d states 1 to 9 points more of the valence edge, in one made the lowest empty state another band's, and moved the d states' centre up by up to 0.4 eV and the anion's p down by up to 0.6 in the five where those were compared, while another choice of orbitals often changes a share by 10 to 60% of itself."}, "notes": ["Our DFT code projects the states on free atoms' orbitals, made orthogonal by Löwdin's method, and our own script averages over energy, so counts and shares are approximate.", "A shell's centre is the mean energy of the middle 80% of its filled states, over all its element's atoms, and its marks are the means around their 10% and 90% points. Its count includes its share of the bonds, so a formally empty shell has one too.", "What a shell has below the lowest energy that is counted, as in the 2s bands of N, O and F, is left out, so its count can be short.", "Energies are from the valence-band top, and states are counted down to −12 eV. A shell may have gaps between its marks, so its centre is a mean and needn't be a level. Weight in a distant band can pull a mark far out, and the centre too.", "The U lowers the filled states of the shell that it acts on and raises the empty ones, so these figures depend on its size.", "The shares of the highest filled and the lowest empty state are means over any states that are degenerate with them. Those within 0.3 eV can differ, since a flatter band nearby can outweigh that state.", "The rest of the states lies in shells that aren't named, such as most elements' outer s, or in no orbital, as between the atoms. Most metals' empty p shells aren't projected on, so their neighbours' counts and shares take in part of that weight.", "The empty d shell of Ca is projected on for the shares, and not for the counts.", "The d shell of Ca is wide enough to take in part of the neighbours' states, so its weight in the filled states can be too high.", "The remaining notes are on the crystal's structure and ground state.", "In our tests on oxides, the gap in r²SCAN with a U missed measured ones by 0.5 eV on average, and was about as often too wide as too narrow.", "r²SCAN+U can choose the wrong magnetic order, or give one to a crystal that really has none.", "With a U, an order of the d orbitals can distort a crystal far more than it really does."], "caution": "The crystal's structure or ground state is in some doubt; see the notes after the results.", "values": {"filled_shells": {"Ni 3d": {"electrons_per_atom": 8.2, "centre_eV": -4.41, "lower_mark_eV": -7.0, "upper_mark_eV": -2.7}, "V 3d": {"electrons_per_atom": 3.0, "centre_eV": -5.47, "lower_mark_eV": -7.0, "upper_mark_eV": -2.3}, "O 2p": {"electrons_per_atom": 5.0, "centre_eV": -4.8, "lower_mark_eV": -6.7, "upper_mark_eV": -3.0}}, "shares_within_0.3_eV_of_the_valence_band_top_percent": {"V 3d": 65, "O 2p": 23, "Ni 3d": 8, "Ca 3d": 2, "the rest": 3}, "shares_within_0.3_eV_of_the_conduction_band_bottom_percent": {"V 3d": 67, "O 2p": 19, "Ni 3d": 7, "Ca 3d": 2, "the rest": 4}, "shares_of_the_highest_filled_state_percent": {"V 3d": 63, "O 2p": 25, "Ni 3d": 9, "Ca 3d": 1, "the rest": 3}, "shares_of_the_lowest_empty_state_percent": {"V 3d": 66, "O 2p": 15, "Ni 3d": 14, "Ca 3d": 2, "the rest": 4}, "other_spins_edge_below_the_valence_band_top_eV": 2.04, "other_spins_edge_above_the_conduction_band_bottom_eV": 0.11, "top_and_bottom_have_opposite_spins": false}, "structure": {"cell": {"a": 12.404, "c": 12.338}, "sites": [["Ca", "8c", 0, 0, 0.2481], ["Ca", "8d", 0.1259, 0.25, 0.125], ["Ca", "8d", 0.6267, 0.25, 0.125], ["Ni", "16e", 0.0052, 0.2471, 0.3686], ["V", "4a", 0, 0, 0], ["V", "4b", 0, 0, 0.5], ["V", "8d", 0.3763, 0.25, 0.125], ["V", "8d", 0.8756, 0.25, 0.125], ["O", "16e", 0.0301, 0.6908, 0.0321], ["O", "16e", 0.0368, 0.2017, 0.7225], ["O", "16e", 0.0468, 0.5982, 0.3359], ["O", "16e", 0.0559, 0.0918, 0.4124], ["O", "16e", 0.1519, 0.7092, 0.8277], ["O", "16e", 0.1575, 0.2197, 0.9326]], "relaxed_in": "r²SCAN+U (U = 2.4 eV on Ni and 1 eV on V)", "starting_structure": "a calculated one from the Materials Project"}, "ground_state": {"method": "r²SCAN+U", "program": "our DFT code", "energy_above_hull_meV_per_atom": 0, "magnetic_order": "ferrimagnetic", "kind_of_order_is_decided_in_this_method": false}, "notes_on_the_results": {"notes": ["The remaining notes are on the crystal's structure and ground state.", "The crystal's relaxation began in space group Ia-3d with 80 atoms in the primitive cell, and didn't keep that symmetry.", "The lowest calculated mixture of competing phases rests on the fitted energy of Ni, with which that metal's compounds are usually off by 0.1 eV for each of its atoms, and seldom by over 0.3. Alloys and other metal-rich compounds of Ni are left out in r²SCAN+U, and one of them might lower the mixture.", "The magnetic order is undecided, since the states that were compared may fill their orbitals differently.", "Against the structure on which the magnetic orders were first compared, the lowest one's relaxation shifts atoms by up to 0.11 Å.", "The electrons with a U may settle in several states, and this is the lowest that a search found in this cell."]}, "run_times": {"this_property": ["Our DFT code, r²SCAN+U single point with density of states, 2 runs (80 atoms, 4×4×4 k-mesh, 7×7×7 k-mesh for the density of states, spin-polarised): 35 to 36 min each on 16 vCPUs (Intel Xeon).", "Of these, the runs added for the analysis of the shells (methods run: r²SCAN+U) used 9.3 vCPU-hours.", "Of these, the runs added for the analysis of the band edges (methods run: r²SCAN+U) used 9.7 vCPU-hours.", "A calculation may also rest on runs that weren't added for it."]}}